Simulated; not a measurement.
{"formula": "La2Rh4Ge3As", "space_group": "P-4m2", "property": "orbital make-up of the electronic states", "method": {"name": "r²SCAN, with Löwdin's projections of the states", "program": "our DFT code", "known_error": "In our tests on 61 crystals, our DFT code and VASP agreed within 0.05 eV on a centre and 1 point on a share nine times in ten, but another choice of orbitals often changes a share by 10 to 60% of itself, and typically moves a centre by 0.1 eV, or by 0.3 for an early metal's d and 0.7 for a metal's p."}, "notes": ["Our DFT code projects the states on free atoms' orbitals, made orthogonal by Löwdin's method, and our own script averages over energy, so counts and shares are approximate.", "A shell's centre is the mean energy of the middle 80% of its filled states, over all its element's atoms, and its marks are the means around their 10% and 90% points. Its count includes its share of the bonds, so a formally empty shell has one too.", "Energies are from the Fermi level, and states are counted down to −12 eV, or −17 for La 5d, Ge 4s, Ge 4p, As 4s and As 4p. A shell may have gaps between its marks, so its centre is a mean and needn't be a level. Weight in a distant band can pull a mark far out, and the centre too.", "Densities of states are of both spins, and are converged to about 5%, except beside narrow peaks and in dips. Those at the Fermi level are averaged over about 0.1 eV, so beside a steep edge they take in its tail.", "The rest of the states lies in shells that aren't named, such as most elements' outer s, or in no orbital, as between the atoms. Most metals' empty p shells aren't projected on, so their neighbours' counts and shares take in part of that weight.", "The d shell of La is wide enough to take in part of the neighbours' states, so its weight in the filled states and at the Fermi level can be too high.", "The f shell of La is empty in the free atom, so its count is mixed in from other states, and its weight in the filled states and at the Fermi level depends much on the projection."], "values": {"filled_shells": {"La 5d": {"electrons_per_atom": 2.1, "centre_eV": -2.79, "lower_mark_eV": null, "upper_mark_eV": -0.4}, "La 4f": {"electrons_per_atom": 0.2, "centre_eV": -1.93, "lower_mark_eV": -5.1, "upper_mark_eV": -0.3}, "Rh 4d": {"electrons_per_atom": 8.3, "centre_eV": -2.84, "lower_mark_eV": -4.8, "upper_mark_eV": -1.3}, "Ge 4s": {"electrons_per_atom": 1.4, "centre_eV": -9.18, "lower_mark_eV": -9.9, "upper_mark_eV": -4.8}, "Ge 4p": {"electrons_per_atom": 2.7, "centre_eV": -3.42, "lower_mark_eV": -5.4, "upper_mark_eV": -0.8}, "As 4s": {"electrons_per_atom": 1.5, "centre_eV": -11.84, "lower_mark_eV": -12.5, "upper_mark_eV": -6.4}, "As 4p": {"electrons_per_atom": 3.4, "centre_eV": -4.12, "lower_mark_eV": -6.5, "upper_mark_eV": -0.8}}, "states_at_the_fermi_level_per_eV_per_atom": 0.47, "mean_states_per_eV_per_atom_in_ranges_from_the_fermi_level": {"−1.5 to 0 eV": 0.57, "−0.3 to 0 eV": 0.45, "0 to 0.3 eV": 0.52, "0 to 1.5 eV": 0.48}, "shares_at_the_fermi_level_percent": {"Rh 4d": 35, "La 5d": 26, "Ge 4p": 24, "As 4p": 4, "La 4f": 3, "Ge 4s": 2, "As 4s": 1, "the rest": 5}, "states_at_the_fermi_level_per_eV_per_atom_of_its_element": {"La 5d": 0.62, "La 4f": 0.065, "Rh 4d": 0.41, "Ge 4s": 0.035, "Ge 4p": 0.38, "As 4s": 0.025, "As 4p": 0.17}}, "structure": {"cell": {"a": 4.331, "c": 9.935}, "sites": [["La", "2g", 0, 0.5, 0.2584], ["Rh", "1a", 0, 0, 0], ["Rh", "1b", 0.5, 0.5, 0], ["Rh", "2g", 0, 0.5, 0.6208], ["Ge", "1c", 0.5, 0.5, 0.5], ["Ge", "2g", 0, 0.5, 0.8723], ["As", "1d", 0, 0, 0.5]], "relaxed_in": "r²SCAN", "starting_structure": "a calculated one from the Alexandria database"}, "ground_state": {"method": "r²SCAN", "program": "our DFT code", "energy_above_hull_meV_per_atom": 63, "magnetic_order": "none"}, "notes_on_the_results": {"notes": ["Part of La 5d lies far down, among the s bands, which pull its lower mark down to −8.1 eV, so that isn't given as a value.", "Within 1.5 eV of the Fermi level the density of states, per eV and atom and averaged over about 0.1 eV, is highest (0.75) at −1.15 eV. Within 1.5 eV of the Fermi level it is lowest (0.31) at +1.40 eV."]}, "run_times": {"this_property": ["Our DFT code, r²SCAN single point with density of states (10 atoms, 256 k-points, 1,575-point k-mesh for the density of states): 32 s on 16 vCPUs (AMD EPYC)."]}}